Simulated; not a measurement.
{"formula": "Ca5Al6O14", "space_group": "Cmc2_1", "property": "surface energy and band edges", "of": {"face": "(1 1 1)", "terminations": ["AlO (out of CaAlO), with Ca at 0.16 Å, half a plane of O at 0.44 Å and O at 0.83 Å beneath it as cut", "half a plane of O, with Al at 0.09 Å, Ca (out of CaAlO) at 0.42 Å and O at 0.54 Å beneath it as cut"]}, "method": {"name": "r²SCAN on a slab", "program": "dft"}, "notes": ["The cut isn't flat, but goes round some atoms.", "The slab's two sides differ, so its energy and stress are their means, and any pair of numbers is in the order of the terminations.", "The slab is bare and stoichiometric. A learned potential (PET-OMat) chose its cut.", "The remaining notes are on the crystal's structure and ground state.", "The gap in r²SCAN is typically 20 to 30% too narrow, by our tests."], "caution": "Some of these results are doubtful; see the notes after them.", "structure": {"cell": {"a": 11.265, "b": 10.978, "c": 10.284}, "sites": [["Ca", "4a", 0, 0.0246, 0], ["Ca", "8b", 0.1417, 0.3182, 0.0423], ["Ca", "8b", 0.1586, 0.3936, 0.4917], ["Al", "4a", 0, 0.201, 0.3018], ["Al", "4a", 0, 0.4988, 0.7784], ["Al", "8b", 0.1434, 0.1459, 0.7325], ["Al", "8b", 0.2442, 0.0985, 0.2657], ["O", "4a", 0, 0.1272, 0.6737], ["O", "4a", 0, 0.1987, 0.1328], ["O", "4a", 0, 0.3544, 0.3527], ["O", "4a", 0, 0.4929, 0.1093], ["O", "8b", 0.1271, 0.4358, 0.8562], ["O", "8b", 0.1263, 0.1317, 0.3702], ["O", "8b", 0.1593, 0.1488, 0.9015], ["O", "8b", 0.2152, 0.2766, 0.6656], ["O", "8b", 0.2261, 0.0249, 0.6565]], "relaxed_in": "r²SCAN", "starting_structure": "a measured one from the Crystallography Open Database", "slab": {"atoms": 150, "thickness_A": 18.7, "surface_cell": {"a": 7.86, "b": 12.95, "gamma": 89.1}}}, "values": {"mean_surface_energy_J_per_m2": null, "ionisation_energy_eV": null, "electron_affinity_eV": null}, "ground_state": {"method": "r²SCAN", "program": "dft", "energy_above_hull_meV_per_atom": 0, "magnetic_order": "none"}, "notes_on_the_results": {"notes": ["As cut, the slab has an electric field inside, from a polar cut or from charge that passes between its sides, and it wasn't relaxed. Another termination of this face needn't have one. Such a field tilts a slab's levels, and makes its energy depend on its thickness. So its figures are unreliable, and none is given as a value.", "The cut breaks 11.8 Ca–O (2.29 to 2.60 Å) and 3.9 Al–O (1.76 to 1.80 Å) bonds per nm², besides 2.9 Ca–O (3.06 to 3.20 Å) contacts, for the two new faces together."], "on_the_method": {"known_error": "None applies, since it gives no value."}}, "run_times": {"this_property": ["The learned potential PET-OMat, first guess at the structure, which DFT may not use (50 atoms): 15 s on 4 vCPUs (AMD EPYC).", "The learned potential PET-OMat, screening and relaxations of candidate slabs, 6 runs: from 3.1 min (at most 128 atoms, 1 face) to 16 min (at most 200 atoms, 8 faces) on 16 vCPUs (AMD EPYC), summing to 42 min.", "r²SCAN relaxation in a fixed cell, 6 runs (cell with vacuum): from 47 s (100 atoms, 4 k-points, 6 steps) to 2.1 min (150 atoms, 6 k-points, 5 steps) on 16 vCPUs (AMD EPYC), summing to 7.9 min.", "r²SCAN single point, 14 runs: from 21 s (50 atoms, 3×3×3 k-mesh) to 3.1 min (100 atoms, 49 k-points, cell with vacuum) on 16 vCPUs, summing to 15 min.", "r²SCAN single point, 4 runs (50 atoms): from 42 s (20 k-points) to 70 s (24 k-points) on 4 vCPUs (AMD EPYC), summing to 3.7 min.", "r²SCAN single point with band energies, 3 runs (150 atoms, cell with vacuum): from 2.4 min (4 k-points, bands at 12 k-points) to 4.5 min (6 k-points, bands at 14 k-points) on 16 vCPUs (AMD EPYC), summing to 9.3 min.", "r²SCAN single point with band energies, 2 runs (50 atoms, bands at 1 k-point): 23 s (8 k-points) and 36 s (16 k-points) on 4 vCPUs (AMD EPYC).", "HSE06 single point (50 atoms, 8 k-points): 32 s on 16 vCPUs (AMD EPYC).", "HSE06 single point, 2 runs (100 atoms, 4 k-points, cell with vacuum): 29 to 46 min each on 32 vCPUs.", "Together these used 61 vCPU-hours.", "These runs were for 5 cuts of its faces together."]}}